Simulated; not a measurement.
{"formula": "MgZr(PO4)2·4H2O", "space_group": "P-1", "property": "elastic stiffness", "method": {"name": "r²SCAN, from the stresses under strains of about 1% with the atoms relaxed, at 0 K", "program": "dft", "known_error": "In our tests of r²SCAN on semiconductors and insulators without moments, the bulk modulus was typically 6% from the measured one (167 crystals), and the shear modulus 4%, mostly too high (57)."}, "notes": ["The constants are the independent ones, in Voigt's notation, with x along a and y in the plane of a and b.", "The first three moduli are a polycrystal's, as Hill's means of Reuss's and Voigt's bounds, and they give the sound speeds and the Debye temperature. The hydrostatic bulk modulus is a single crystal's, in the limit of zero pressure. The minimum conductivity is Cahill's estimate of what vibrations alone would carry in the same solid fully disordered, at high temperature, and isn't the crystal's.", "An elastically stable crystal can still have unstable vibrations.", "The remaining notes are on the crystal's structure and ground state.", "The gap in r²SCAN is typically 20 to 30% too narrow, by our tests."], "structure": {"cell": {"a": 5.259, "b": 9.394, "c": 9.626, "alpha": 97.14, "beta": 92.09, "gamma": 90.56}, "sites": [["Mg", "1a", 0, 0, 0], ["Mg", "1e", 0.5, 0.5, 0], ["Zr", "2i", 0.2436, 0.7529, 0.5096], ["H", "2i", 0.0549, 0.5904, 0.1256], ["H", "2i", 0.0874, 0.7702, 0.8332], ["H", "2i", 0.1778, 0.7405, 0.986], ["H", "2i", 0.2236, 0.1436, 0.8038], ["H", "2i", 0.3029, 0.6605, 0.2007], ["H", "2i", 0.3402, 0.2428, 0.0386], ["H", "2i", 0.4488, 0.3172, 0.1829], ["H", "2i", 0.4402, 0.0558, 0.8689], ["P", "2i", 0.2306, 0.0483, 0.3194], ["P", "2i", 0.2752, 0.4414, 0.6778], ["O", "2i", 0.0161, 0.1578, 0.3481], ["O", "2i", 0.0345, 0.3776, 0.599], ["O", "2i", 0.1604, 0.8138, 0.9223], ["O", "2i", 0.1626, 0.9092, 0.3803], ["O", "2i", 0.2263, 0.6286, 0.1078], ["O", "2i", 0.244, 0.449, 0.8358], ["O", "2i", 0.2636, 0.0145, 0.1622], ["O", "2i", 0.2769, 0.1054, 0.8886], ["O", "2i", 0.3284, 0.5934, 0.6393], ["O", "2i", 0.3557, 0.3347, 0.0981], ["O", "2i", 0.4779, 0.1149, 0.3897], ["O", "2i", 0.502, 0.3428, 0.6378]], "relaxed_in": "r²SCAN", "starting_structure": "a measured one from the Crystallography Open Database"}, "values": {"bulk_modulus_GPa": 44.3, "shear_modulus_GPa": 30.7, "young_modulus_GPa": 74.9, "poisson_ratio": 0.22, "elastically_stable": true, "elastic_constants_GPa": {"C11": 78.9, "C12": 11.3, "C13": 25.3, "C22": 93.4, "C23": 26.5, "C33": 121, "C44": 21.9, "C55": 31.3, "C66": 35.1, "C14": 4.7, "C15": -1.6, "C16": 1.4, "C24": -7.5, "C25": 12.1, "C26": 1.9, "C34": -3.4, "C35": 19.7, "C36": 1.6, "C45": -1.1, "C46": 5.4, "C56": 4.7}, "density_g_per_cm3": 2.66, "hydrostatic_bulk_modulus_GPa": 42.0, "bulk_modulus_bounds_GPa": [42.0, 46.7], "shear_modulus_bounds_GPa": [28.4, 33.0], "universal_anisotropy_index": 0.93, "bulk_over_shear_modulus": 1.44, "young_moduli_along_x_y_z_GPa": [70.2, 82.2, 97.2], "linear_compressibilities_along_x_y_z_per_TPa": [9.44, 9.0, 5.37], "longitudinal_sound_speed_km_per_s": 5.66, "transverse_sound_speed_km_per_s": 3.4, "mean_sound_speed_km_per_s": 3.76, "debye_temperature_K": 523, "minimum_lattice_thermal_conductivity_W_per_m_K": 1.5}, "ground_state": {"method": "r²SCAN", "program": "dft", "energy_above_hull_meV_per_atom": 0, "magnetic_order": "none"}, "run_times": {"this_property": ["r²SCAN relaxation in a fixed cell for the elastic constants, 13 runs (48 atoms, 48 k-points): from 34 s to 65 s (both of those: 7 steps) on 16 vCPUs, summing to 11 min."]}}